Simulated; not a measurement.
{"formula": "ZrZn2Ge", "space_group": "P4/mmm", "property": "relaxed structure and formation energy", "method": {"name": "r²SCAN", "program": "dft", "known_error": "On alloys and other crystals with few anions or none in our tests, it missed measured formation enthalpies by 0.05 eV per atom and volumes by 1.5% on average. Its competing phases and elements may have used any of our builds. Put on one zero, their energies agreed within 0.13 meV per atom in nine of ten, but about one magnetic run in fifty ended in another state."}, "notes": ["A learned potential took the relaxation's first steps, and DFT finished it. No distortion of lower symmetry was looked for, except any that an order of spins or orbitals brings, so the crystal may be unstable against one.", "The hull is built from a list of measured and predicted phases of these elements, in the same method. Most of those were relaxed by a learned potential and then loosely by DFT, which in a few left the potential's cell as it was.", "In our tests the cohesive energies of 22 transition metals missed by 0.4 eV per atom on average, and a compound carries its elements' errors in proportion.", "The states at the Fermi level are averaged over about 0.1 eV.", "The formation energy is relative to ω-Zr (lower in r²SCAN than its usual form), hcp Zn and diamond Ge."], "values": {"formation_energy_eV_per_atom": -0.415, "energy_above_hull_meV_per_atom": 42, "cohesive_energy_eV_per_atom": 3.54, "band_gap_eV": 0.0, "states_at_fermi_level_per_eV_per_atom": 0.28, "unenhanced_sommerfeld_coefficient_mJ_per_K2_per_mol_of_atoms": 0.67, "density_g_per_cm3": 7.46, "volume_Å3_per_atom": 16.4, "magnetic_order": "none", "dimensions_of_bonding": 3, "is_polar": false, "nearest_neighbours_Å": {"Zn–Zn": 2.8, "Zr–Ge": 2.8}, "neighbours": {"Zr": "4 Ge at 2.80 Å and 8 Zn at 2.88 Å [cuboctahedron]", "Zn": "4 Zn at 2.80 Å, 4 Zr at 2.88 Å and 4 Ge at 2.88 Å [cuboctahedron]", "Ge": "4 Zr at 2.80 Å and 8 Zn at 2.88 Å [cuboctahedron]"}, "shortest_distances_of_other_pairs_Å": {"Zr–Zr": 3.96, "Ge–Ge": 3.96}, "lowest_mixture_of_other_formulas": [{"formula": "ZrZnGe", "space_group": "I4/mmm", "share_of_atoms": 0.6, "formation_energy_eV_per_atom": -0.601, "structure_is_by_analogy": true}, {"formula": "ZrZn12", "space_group": "I4/mmm", "share_of_atoms": 0.325, "formation_energy_eV_per_atom": -0.151, "structure_is_from": "Alexandria"}, {"formula": "ZrGe2", "space_group": "Cmcm", "share_of_atoms": 0.075, "formation_energy_eV_per_atom": -0.625, "structure_is_from": "the Materials Project"}], "energy_above_that_mixture_meV_per_atom": 42}, "structure": {"cell": {"a": 3.959, "c": 4.185}, "sites": [["Zr", "1a", 0, 0, 0], ["Zn", "2e", 0, 0.5, 0.5], ["Ge", "1c", 0.5, 0.5, 0]], "relaxed_in": "r²SCAN", "before_relaxation": {"source": "a calculated one from the Alexandria database", "space_group": "P4/mmm", "cell": {"a": 3.987, "c": 4.23}, "sites": [["Zr", "1a", 0, 0, 0], ["Zn", "2e", 0, 0.5, 0.5], ["Ge", "1c", 0.5, 0.5, 0]]}}, "notes_on_the_results": {"notes": ["Learned potentials relaxed some other structures of this formula and put them higher, and DFT didn't calculate them. The nearest is in space group I4/mmm, and is estimated to lie about 80 meV per atom higher.", "The relaxed crystal is itself among the listed phases, one from Alexandria.", "No lower state came from starting with parallel spins."]}, "run_times": {"relaxation_and_ground_state": ["The learned potential PET-MAD, first guess at the structure, which DFT may not use (4 atoms): 13 s on 4 vCPUs (Intel Xeon).", "r²SCAN single point, 4 runs (4 atoms): from 4 s (490 k-points, light settings) to 7 s (490 k-points, spin-polarised, light settings) on 4 vCPUs (AMD EPYC), summing to 23 s.", "r²SCAN relaxation (4 atoms, 588 k-points, 5 steps): 11 s on 4 vCPUs (AMD EPYC).", "r²SCAN relaxation (4 atoms, 3,168 k-points, 5 steps): 12 s on 16 vCPUs (AMD EPYC).", "r²SCAN single point with band energies (4 atoms, 686 k-points, bands at 292 k-points): 10 s on 4 vCPUs (AMD EPYC).", "Together these used 7.0 vCPU-minutes."]}}